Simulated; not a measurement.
{"formula": "Sc3In", "space_group": "Pm-3m", "property": "optical response and colour of a metal", "method": {"name": "r²SCAN", "program": "dft", "known_error": "In our tests on 21 metals, its reflectance near 633 nm missed the measured one by 4 percentage points in the median, but by 19 to 28 in copper, TiN and AuAl₂, and in an earlier test by 38 in VN."}, "notes": ["The spectrum is that of independent particles, without local fields or spin–orbit coupling. The free electrons' damping isn't calculated, but taken as 0.1 eV. The transitions between bands are smeared by 0.1 eV, and their lifetimes, which would smooth peaks and dips, are left out.", "A reflectance is a flat surface's at normal incidence, and the colour is that of its mirror reflection in daylight. They and ε are means over polarisations. The film is free-standing and has that mean ε, and the sunlight is AM1.5G. The sphere is far smaller than the wavelength, and a value for a range is a mean over photon energy. The dip is the lowest clear local minimum from 390 to 750 nm, and its place is only rough.", "These are the figures of the magnetic order that is given, and can change much with that order. The plasma energy and colour can be far off if the moments are false.", "The lowest plasmon is taken as the first energy at which ε₁ rises through zero with an ε₂ under 2, or under 5 if that zero is sharp. The strongest peak of energy loss can lie far higher. Over 8 eV ε₁ often grazes zero, so the plasmon can be many eV wide, and another zero could have counted. Its energy hasn't been tested against measurement.", "The remaining notes are on the crystal's structure and ground state.", "A real form can lie above another if it is made at high pressure or temperature. DFT can also misrank two forms, as r²SCAN puts rutile above anatase, and hcp Co above bcc.", "r²SCAN can give a metal moments that are too large, or that the real one lacks, and can choose the wrong order."], "values": {"unscreened_plasma_energy_of_free_electrons_eV": 2.75, "lowest_plasmon_eV": 12.86, "interband_onset_eV": null, "reflectance_percent": {"450 nm": 38, "550 nm": 52, "633 nm": 61, "650 nm": 61}, "permittivity_at_633_nm": {"ε1": -7.7, "ε2": 15}, "dip_in_reflectance": {"wavelength_nm": 470, "reflectance_percent": 34}, "interband_ε2": {"0.5 eV": 54, "0.75 eV": 36, "1 eV": 31, "1.25 eV": 30, "1.5 eV": 25, "2 eV": 14, "3 eV": 8.3, "5 eV": 6.3}, "plasmonic_quality_−ε1/ε2_at_633_nm": 0.5, "colour_CIELAB": {"L*": 78, "a*": 4, "b*": 16, "C*": 17}, "sunlight_absorbed_by_an_opaque_piece_percent": 45, "daylight_through_a_10_nm_film_percent": 39, "absorption_of_a_small_sphere_in_water_um2_per_um3": {"400 to 700 nm": 24, "700 to 1350 nm": 5.5}, "mean_interband_ε2_from_800_to_2500_nm": 33}, "structure": {"cell": {"a": 4.525}, "sites": [["Sc", "3c", 0, 0.5, 0.5], ["In", "1a", 0, 0, 0]], "relaxed_in": "r²SCAN", "starting_structure": "a calculated one from the Materials Project"}, "ground_state": {"method": "r²SCAN", "program": "dft", "energy_above_hull_meV_per_atom": 17, "magnetic_order": "ferromagnetic"}, "notes_on_the_results": {"notes": ["The mean ε₁ first rises through zero at 0.85 eV, but with an ε₂ of 33 that is too damped to count as a plasmon. The lowest zero that is sharp, or has little loss, is the plasmon at 12.86 eV.", "Up to 8 eV, the mean ε₂ of the transitions between bands has local peaks of 10 at 3.3 eV and 11 at 5.8 eV. It is already over 1 at 0.3 eV, the lowest energy that is looked at, so no onset is given. A clear window, in which it stays under 1 just above the plasmon, is looked for only where the plasmon lies under 5 eV.", "Between 0.5 and 5 eV, a small sphere of it in water absorbs with its most prominent peak at 4.23 eV, where its cross-section for each volume is 64 μm² per μm³ and ε is −0.94 + 6.0i. The sphere's plasmon needs ε₁ near −3.5 and a small ε₂.", "The remaining notes are on the crystal's structure and ground state.", "The crystal lies 17 meV per atom above another structure of this formula, a measured one (COD 2310365) in space group P6_3/mmc."]}, "run_times": {"this_property": ["r²SCAN single point with independent-particle optics (4 atoms, 3,456 k-points, 42 empty bands, spin-polarised): 3.1 min on 4 vCPUs (AMD EPYC)."]}}